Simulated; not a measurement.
{"formula": "Hg(NO3)I", "space_group": "Pnma", "property": "orbital make-up of the electronic states", "method": {"name": "r²SCAN+rVV10, with Löwdin's projections of the states", "program": "our DFT code", "known_error": "In our tests on 61 crystals, our DFT code and VASP agreed within 0.05 eV on a centre and 1 point on a share nine times in ten, but another choice of orbitals often changes a share by 10 to 60% of itself, and typically moves a centre by 0.1 eV, or by 0.3 for an early metal's d and 0.7 for a metal's p."}, "notes": ["Our DFT code projects the states on free atoms' orbitals, made orthogonal by Löwdin's method, and our own script averages over energy, so counts and shares are approximate.", "A shell's centre is the mean energy of the middle 80% of its filled states, over all its element's atoms, and its marks are the means around their 10% and 90% points. Its count includes its share of the bonds, so a formally empty shell has one too.", "What a shell has below the lowest energy that is counted, as in the 2s bands of N, O and F, is left out, so its count can be short.", "Energies are from the valence-band top, and states are counted down to −12 eV, or −17 for Hg 5d. A shell may have gaps between its marks, so its centre is a mean and needn't be a level. Weight in a distant band can pull a mark far out, and the centre too.", "The shares of the highest filled and the lowest empty state are means over any states that are degenerate with them. Those within 0.3 eV can differ, since a flatter band nearby can outweigh that state.", "These states are calculated without spin–orbit coupling, which would split Hg 5d and I 5p.", "The remaining notes are on the crystal's structure and ground state.", "The gap in r²SCAN+rVV10 is typically 20 to 30% too narrow, by our tests."], "caution": "Some of these results are doubtful; see the notes after them.", "values": {"filled_shells": {"Hg 5d": {"electrons_per_atom": 10.0, "centre_eV": -5.41, "lower_mark_eV": -6.2, "upper_mark_eV": -4.2}, "N 2p": {"electrons_per_atom": 1.8, "centre_eV": -7.7, "lower_mark_eV": -8.0, "upper_mark_eV": -7.0}, "I 5p": {"electrons_per_atom": 5.2, "centre_eV": -1.52, "lower_mark_eV": -4.4, "upper_mark_eV": -0.3}, "O 2p": {"electrons_per_atom": 4.5, "centre_eV": -3.12, "lower_mark_eV": -8.1, "upper_mark_eV": -0.3}}, "shares_within_0.3_eV_of_the_valence_band_top_percent": {"O 2p": 80, "I 5p": 16, "Hg 5d": 3, "the rest": 1}, "shares_within_0.3_eV_of_the_conduction_band_bottom_percent": {"I 5p": 34, "O 2p": 8, "N 2p": 4, "Hg 5d": 1, "the rest": 53}, "shares_of_the_highest_filled_state_percent": {"O 2p": 64, "I 5p": 26, "Hg 5d": 7, "the rest": 3}, "shares_of_the_lowest_empty_state_percent": {"I 5p": 35, "O 2p": 7, "N 2p": 4, "Hg 5d": 1, "the rest": 53}}, "structure": {"cell": {"a": 7.268, "b": 5.248, "c": 12.547}, "sites": [["Hg", "4c", 0.0949, 0.25, 0.2351], ["N", "4c", 0.071, 0.25, 0.845], ["I", "4c", 0.3727, 0.25, 0.0932], ["O", "4c", 0.4376, 0.25, 0.72], ["O", "8d", 0.1354, 0.0423, 0.8765]], "relaxed_in": "r²SCAN+rVV10", "starting_structure": "a calculated one from the Materials Project"}, "ground_state": {"method": "r²SCAN+rVV10", "program": "our DFT code", "energy_above_hull_meV_per_atom": 0, "magnetic_order": "none"}, "notes_on_the_results": {"notes": ["The rest of the states lies in shells that aren't named, such as most elements' outer s, or in no orbital, as between the atoms. At the conduction-band bottom it is so large that the named shells are a poor description. Most metals' empty p shells aren't projected on, so their neighbours' counts and shares take in part of that weight."]}, "run_times": {"this_property": ["Our DFT code, r²SCAN+rVV10 single point with density of states (24 atoms, 60 k-points, 440-point k-mesh for the density of states): 51 s on 16 vCPUs (AMD EPYC)."]}}